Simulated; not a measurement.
{"formula": "La2PtO4", "space_group": "I4/mmm", "property": "relaxed structure and formation energy", "method": {"name": "r²SCAN", "program": "dft", "known_error": "On oxides and halides in our tests, it missed measured formation enthalpies by 0.07 eV per atom and volumes by 1% on average. Its competing phases and elements may have used any of our builds. Put on one zero, their energies agreed within 0.13 meV per atom in nine of ten, but about one magnetic run in fifty ended in another state."}, "notes": ["A learned potential took the relaxation's first steps, and DFT finished it. No distortion of lower symmetry was looked for, except any that an order of spins or orbitals brings, so the crystal may be unstable against one.", "The hull is built from a list of measured and predicted phases of these elements, in the same method. Most of those were relaxed by a learned potential and then loosely by DFT, which in a few left the potential's cell as it was.", "In our tests the cohesive energies of 22 transition metals missed by 0.4 eV per atom on average, and a compound carries its elements' errors in proportion.", "The states at the Fermi level are averaged over about 0.1 eV.", "A label such as O1 counts that element's sites, in the structure's order.", "The formation energy is relative to double hcp La, fcc Pt and O₂ molecules."], "values": {"formation_energy_eV_per_atom": -2.771, "energy_above_hull_meV_per_atom": 78, "cohesive_energy_eV_per_atom": 6.33, "band_gap_eV": 0.0, "states_at_fermi_level_per_eV_per_atom": 0.21, "unenhanced_sommerfeld_coefficient_mJ_per_K2_per_mol_of_atoms": 0.5, "density_g_per_cm3": 8.5, "volume_Å3_per_atom": 14.98, "magnetic_order": "none", "formation_energy_with_spin_orbit_eV_per_atom": -2.774, "band_gap_with_spin_orbit_eV": 0.0, "states_at_fermi_level_with_spin_orbit_per_eV_per_atom": null, "dimensions_of_bonding": 3, "is_polar": false, "nearest_neighbours_Å": {"Pt–O": 2.03, "La–O": 2.38}, "neighbours": {"La": "8 O (4 at 2.38 and 4 at 2.80 Å) [LaO₈ cube]", "Pt": "4 O at 2.03 Å [PtO₄ square]", "O1": "2 Pt at 2.03 Å (180° apart) and 4 La at 2.80 Å", "O2": "4 La at 2.38 Å"}, "shortest_distances_of_other_pairs_Å": {"La–Pt": 3.46, "La–La": 3.8}, "lowest_mixture_of_other_formulas": [{"formula": "La4PtO7", "space_group": "P-1", "share_of_atoms": 0.571, "formation_energy_eV_per_atom": -3.201, "structure_is_by_analogy": true}, {"formula": "La2Pt2O5", "space_group": "P4_2/m", "share_of_atoms": 0.429, "formation_energy_eV_per_atom": -2.38, "structure_is_by_analogy": true}], "energy_above_that_mixture_meV_per_atom": 78}, "structure": {"cell": {"a": 4.062, "c": 12.706}, "sites": [["La", "4e", 0, 0, 0.348], ["Pt", "2a", 0, 0, 0], ["O", "4c", 0, 0.5, 0], ["O", "4d", 0, 0.5, 0.25]], "relaxed_in": "r²SCAN", "before_relaxation": {"source": "a calculated one from the Open Quantum Materials Database", "space_group": "I4/mmm", "cell": {"a": 4.057, "c": 12.518}, "sites": [["La", "4e", 0, 0, 0.3481], ["Pt", "2a", 0, 0, 0], ["O", "4c", 0, 0.5, 0], ["O", "4d", 0, 0.5, 0.25]]}}, "notes_on_the_results": {"notes": ["The values with spin–orbit coupling rest on a further run, with no atom moved. All the others leave it out. The states vary steeply with energy near the Fermi level, so their average can be far from the density at that level itself.", "Through its 8 O, La shares a face with 1 La, edges with 8 La and 4 Pt, and corners with 4 La. Through its 4 O, Pt shares edges with 8 La, and corners with 4 Pt (Pt–O–Pt 180°).", "Another structure of this formula, one from Alexandria in space group Cmce, lies 43 meV per atom below the crystal. That structure has a formation energy of −2.813 eV per atom and 15.3 Å³ per atom, and is listed with 14 atoms in its primitive cell. On its own mesh of k-points, that structure's gap is 0.9 eV in r²SCAN (a full calculation, which looks between those k-points, may find it up to 1 eV narrower, or closed).", "No lower state came from starting with parallel or opposed spins.", "It has no gap, as the valence and conduction bands overlap, by at least 0.62 eV.", "With spin–orbit coupling it has no gap, as the valence and conduction bands overlap by at least 0.75 eV. Without it there is none, as they overlap by at least 0.62 eV. The two overlaps come from different k-points, so a change in them needn't all be the coupling's."]}, "run_times": {"relaxation_and_ground_state": ["The learned potential PET-MAD, first guess at the structure, which DFT may not use (7 atoms): 15 s on 4 vCPUs (AMD EPYC).", "r²SCAN single point, 9 runs: from 5 s (7 atoms, 200 k-points, light settings) to 17 s (14 atoms, 128 k-points, spin-polarised, light settings) on 4 vCPUs (Intel Xeon), summing to 85 s.", "r²SCAN single point (14 atoms, 144 k-points, spin-polarised, light settings): 8 s on 16 vCPUs (AMD EPYC).", "r²SCAN relaxation (7 atoms, 400 k-points, 5 steps): 13 s on 4 vCPUs (Intel Xeon).", "r²SCAN single point with band energies, 2 runs (7 atoms, 400 k-points): 8 s (bands at 7 k-points) and 11 s (bands at 184 k-points) on 4 vCPUs.", "r²SCAN single point with band energies (7 atoms, 400 k-points, bands at 625 k-points): 8 s on 16 vCPUs (AMD EPYC).", "r²SCAN single point with density of states (7 atoms, 243 k-points, 1,944-point k-mesh for the density of states): 11 s on 4 vCPUs (Intel Xeon).", "r²SCAN+SOC single point with density of states (7 atoms, 243 k-points, 1,944-point k-mesh for the density of states): 16 s on 16 vCPUs (Intel Xeon).", "r²SCAN+SOC single point with band energies (7 atoms, 243 k-points, bands at 9 k-points): 18 s on 4 vCPUs (Intel Xeon).", "Together these used 19 vCPU-minutes."]}}